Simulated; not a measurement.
{"formula": "NaLiScF5", "space_group": "C2/c", "property": "band gap", "method": {"name": "HSE06, without phonons or spin–orbit coupling, but for the values that name the coupling", "program": "dft"}, "structure": {"cell": {"a": 6.59, "b": 9.185, "c": 7.523, "beta": 112.89}, "sites": [["Na", "4e", 0, 0.3483, 0.25], ["Li", "4e", 0, 0.6864, 0.25], ["Sc", "4a", 0, 0, 0], ["F", "4e", 0, 0.089, 0.25], ["F", "8f", 0.1231, 0.1899, 0.6278], ["F", "8f", 0.1869, 0.4401, 0.9273]], "relaxed_in": "r²SCAN", "starting_structure": "a calculated one from the Alexandria database"}, "values": {"band_gap_eV": 9.13, "gap_type": "direct", "valence_top_at": "Γ", "conduction_bottom_at": "Γ", "least_direct_gap_eV": 9.13, "band_gap_with_spin_orbit_eV": 9.13}, "ground_state": {"method": "r²SCAN", "program": "dft", "energy_above_hull_meV_per_atom": 26, "band_gap_eV": 7.46, "magnetic_order": "none"}, "notes_on_the_results": {"notes": ["Spin–orbit coupling doesn't change the gap in r²SCAN on this structure, and so is taken not to change HSE06's."], "on_the_method": {"known_error": "In our tests on 19 halides to which it gave over 6 eV, HSE06 was 2 eV narrower than the measured gap on average."}}, "run_times": {"this_property": ["HSE06 single point with band energies (16 atoms, 24 k-points, bands at 2 k-points): 13 s on 16 vCPUs (Intel Xeon).", "r²SCAN+SOC single point with band energies (16 atoms, 45 k-points, with a search for the band edges over many further k-points): 18 s on 16 vCPUs (Intel Xeon).", "Together these used 8.3 vCPU-minutes.", "Of these, the runs added for a study of the band edges with spin–orbit coupling (methods run: r²SCAN+SOC) used 4.8 vCPU-minutes.", "A calculation may also rest on runs that weren't added for it."]}}